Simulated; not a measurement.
{"property": "capture of carriers at a defect's level", "host": "silicon", "formula": "Si", "space_group": "Fd-3m", "defect": "N on a site of Si next to Zn on a site of Si", "symbol": "N_Si–Zn_Si", "level": "(0/-1)", "series": ["Capture at the levels of N_Si–Zn_Si in silicon", "Capture at the (0/-1) level of N_Si in silicon, alone and with a neighbouring defect", "Capture at the (0/-1) level of Zn_Si in silicon, alone and with a neighbouring defect"], "method": "Every value is calculated by DFT, and not measured, in our plane-wave PAW DFT code. Each is under its method's name: the screened hybrid HSE06; DD-r²SCAN, which is r²SCAN with a share of 1/ε∞ = 0.089 of unscreened exact exchange; the middle-range hybrid HISS; or plain r²SCAN, whose gap is too narrow. The cell has 216 sites, on r²SCAN's lattice, with a shifted 2×2×2 k-mesh and smooth cutoffs centred on 480 eV (HSE06 and HISS) and 510 eV (DD-r²SCAN and r²SCAN). Each charge's start came from a search of many sites, shapes and spins in r²SCAN and HSE06, on an earlier build. HSE06 relaxed those starts. To find two states that a downhill path joins, one charge's structure is then given the other charge and relaxed. Each method relaxed both states at those spins, and followed each along the line through the minima, with closed shells kept unpolarised. Lower electronic states were searched for at both minima's structures, and not at the other points. The points take a looser SCF tolerance than the default, which moved a test's energy by under 0.2 meV. Where the carrier leaves its orbital on the defect, the difference of the two curves is extended as a straight line. Levels have Kumagai and Oba's correction (Phys. Rev. B 89, 195205), and count from that method's own band edges. Cross-sections follow Alkauskas, Yan and Van de Walle (Phys. Rev. B 90, 075202), on each method's anharmonic curves. All take HSE06's electron–phonon coupling with the bands within 26 meV of the edge, uncorrected for the cell's charge, and a point charge's Sommerfeld factor at HSE06's harmonic mean mass. That analysis is by our own code. There is no spin–orbit coupling, dispersion term, vibrational entropy or narrowing of the gap by vibrations.", "lab_check": {"result": "This kind missed most of the marks that were set before it was compared with measurements. Only its levels passed. The figures are HSE06's, mostly for Si, Ge and GaN, and no gate oxide or silicon nitride was checked.", "levels": "Passed in HSE06 and DD-r²SCAN, and missed in the other two. 55 of 57 were found, and missed by 0.13 eV on average (10% of the gap), and by up to 0.67. DD-r²SCAN's missed by 0.13, HISS's by 0.18 and r²SCAN's by 0.28. Differences within a host missed by 0.14 eV, which is 90% of their mean size, though those over 0.2 eV had the right sign in 93% of pairs. The only three in oxides (Ga₂O₃ and ZnO) were all about 0.4 eV too shallow (34 to 71% of their depth). HSE06's gaps of GaN and AlN are 8% too narrow, and the other hybrids' 5 to 16% too wide. Oxides' gaps may be further off.", "relaxation_energies": "Missed. 20 were too large by 0.17 eV on average (53% of the measured mean), as an offset and not a factor, and the other hybrids' were larger still. In GaN about 0.07 eV of that comes from how the measured ones are defined. Changes within a host were good to 28%, and those over 0.1 eV had the right sign in 96% of pairs. Ten phonon energies were 37% too low, largely as they leave out the ions beyond the cell.", "light": "Missed. All 16 energies were too low, by 0.45 eV on average (17%; DD-r²SCAN's missed by 12% and HISS's by 11%) and by up to 1.3 in ZnO, though changes over 0.2 eV within a host all had the right sign. Ten widths in GaN were within 11% on average, but their order was unreliable.", "cross_sections": "Missed badly. 30 of 44 got a value. The 16 that release under three times their relaxation energy were off by a median factor of 10, and by up to 10⁵. The other 14 were off by a median factor of about 6,000, and by up to 10¹⁰ or more, nearly all too low, as were all 7 at attractive centres.", "barriers": "Missed. The cross-sections' own had a value for only 11, which missed by 0.02 eV on average, or as much as their size. Of the 16 classical barriers on the curves, 8 were under 0.1 eV, and the rest were 0.12 to 2.3 eV. So a high barrier or a small cross-section here doesn't show that the real capture is slow."}, "known_error": "A random sample, of 69 levels of 25 defects, was repeated in HSE06 in a cell about twice as large, at one k-point. In gaps over 2 eV the levels moved by 0.3% of the gap on average, the relaxation energies by 1.5% of their mean and the barriers by 5% of theirs. In narrower gaps those were 1.3%, 7% and 27%, the last mostly in a few cases. Cross-sections typically moved under twofold, but at worst by over 10⁵ (in Ge). By the later, fuller set of those repeats, about one in nine distances between the minima, and one in seven Huang–Rhys factors, moved by 10% or more. Searching 26 crossings in all coordinates changed their barriers by about 20% of their mean, and lowered 5 by over 0.1 eV. In a small cell, VASP's HSE06 repeated 172 sums of the two relaxation energies to 0.3% of their mean in the wider gaps, and to 0.5% in the narrower. In one more it ended in another electronic state, and was 55% higher. A barrier that rests on an extended curve is rough. Searching 61 defects again, with three times the random moves, found a lower state at 7 of their 183 stable charges (4%).", "definitions": "Q is the mass-weighted distance along the straight line from the higher charge's minimum (x = 0) to the lower's (x = 1). A charge's relaxation energy is its energy at the other's structure above its own minimum. Its phonon energy is from the cell's curvature along Q about that minimum, and its Huang–Rhys factor counts the phonons in its relaxation. A barrier on the curves is the least classical energy at which the two states meet, with the carrier at its band's edge. Tunnelling or a crossing off the line can make a real activation energy far lower, and a repulsive centre's field adds to it. Marcus's is (released − λ)²/4λ, for the mean relaxation energy λ, where the two are within twofold. A capture is inverted if it releases more than the final charge's relaxation energy. Light's energies are vertical ones, between the level and that band's edge. They're given where they lie in the gap and both charges keep the carrier on the defect, and don't show that it glows. A width is at half height, for a Gaussian. It takes one vibration along the line for all those in the cell, and so is narrower than they would give wherever soft and stiff ones both take part. A cross-section is for direct capture by many phonons alone, into one final structure, and is the coefficient over √(3kT/m), with the density-of-states mass. It leaves out capture through excited or hydrogen-like states, other vibrations, Auger capture and light, so a real one can be far larger. The carrier is taken to be in its band, though many oxides trap holes by themselves. A host's atom between the sites, with an empty site beside it, has sometimes just swung aside by about 1 Å, with its bonds whole. A small v is a vacancy.", "notes_with_values_in_HSE06_unless_they_name_another_method": ["Some of these results are doubtful; see the notes after them."], "band_gap_eV": {"HSE06": 1.14, "DD-r²SCAN": 1.15, "HISS": 1.42, "r²SCAN": 0.77}, "level_above_valence_band_eV": {"HSE06": 0.26, "DD-r²SCAN": 0.23, "HISS": 0.36}, "distance_between_the_minima_u½Å": {"HSE06": 3.06, "DD-r²SCAN": 2.8, "HISS": 1.56}, "longest_move_of_an_atom_Å": {"HSE06": 0.34, "DD-r²SCAN": 0.31, "HISS": 0.13}, "states": [{"charge": 0, "net_spin_μB": 1, "structure_in_HSE06": "One N lies 0.31 Å from a 4-fold site of Si, with 3 Si at 1.89 to 1.90 Å and 1 Zn at 2.40 Å. One Zn lies on a 4-fold site of Si, with 1 N at 2.40 Å and 3 Si at 2.41 to 2.56 Å. Those two atoms are 2.40 Å apart.", "relaxation_is_a_rough_one_from_an_extended_curve_in": "HSE06 and DD-r²SCAN", "relaxation_energy_eV": {"HSE06": 0.14, "DD-r²SCAN": 0.1, "HISS": 0.16}, "phonon_energy_meV": {"HSE06": 12, "DD-r²SCAN": 11, "HISS": 23}, "Huang_Rhys_factor": {"HSE06": 12.0, "DD-r²SCAN": 9.5, "HISS": 7.0}}, {"charge": -1, "net_spin_μB": 0, "structure_in_HSE06": "One N lies 0.43 Å from a 4-fold site of Si, with 3 Si at 1.86 Å. One Zn lies on a 4-fold site of Si, with 3 Si at 2.36 Å and 1 N at 2.86 Å. Those two atoms are 2.86 Å apart.", "relaxation_energy_eV": {"HSE06": 0.2, "DD-r²SCAN": 0.17, "HISS": 0.21}, "phonon_energy_meV": {"HSE06": 14, "DD-r²SCAN": 14, "HISS": 28}, "Huang_Rhys_factor": {"HSE06": 14.0, "DD-r²SCAN": 12.0, "HISS": 7.4}}], "electron_capture": {"reaction": "N_Si–Zn_Si(0) + e⁻ → N_Si–Zn_Si(-1)", "centre": "neutral", "energy_released_eV": {"HSE06": 0.88, "DD-r²SCAN": 0.92, "HISS": 1.06}, "barrier_rests_on_an_extended_curve_in": "HISS", "barrier_on_the_curves_eV": {"HSE06": "over 2.5", "DD-r²SCAN": "over 2.5", "HISS": 0.76}, "Marcus's_barrier_eV": {"HSE06": 0.75, "DD-r²SCAN": 1.11, "HISS": 1.03}, "emitted_light_eV": {"HSE06": 0.69, "DD-r²SCAN": 0.74, "HISS": 0.85}, "its_width_at_0_K_eV": {"HSE06": 0.12, "DD-r²SCAN": 0.13, "HISS": 0.18}, "absorbed_light_that_frees_the_carrier_eV": {"HISS": 1.23}, "doubts_on_the_cross_section": "In HSE06 the capture releases over three times its relaxation energy, where one vibration gives far too little, and other routes usually take over.", "direct_multiphonon_cross_section_at_300_K_cm²": {"HSE06": "under 1e-24", "DD-r²SCAN": "under 1e-24"}, "in_HSE06": {"coupling_eV_per_u½Å": 0.0027, "coupling_taken_at": "N_Si–Zn_Si(0)", "Sommerfeld_factor_at_300_K": 1.0}}, "hole_capture": {"reaction": "N_Si–Zn_Si(-1) + h⁺ → N_Si–Zn_Si(0)", "centre": "attractive", "energy_released_eV": {"HSE06": 0.26, "DD-r²SCAN": 0.23, "HISS": 0.36}, "barrier_rests_on_an_extended_curve_in": "HSE06, DD-r²SCAN and HISS", "barrier_on_the_curves_eV": {"HSE06": 0.03, "DD-r²SCAN": 0.07, "HISS": 0.09}, "Marcus's_barrier_eV": {"HSE06": 0.01, "DD-r²SCAN": 0.02, "HISS": 0.04}, "emitted_light_eV": {"HISS": 0.2}, "its_width_at_0_K_eV": {"HISS": 0.13}, "absorbed_light_that_frees_the_carrier_eV": {"HSE06": 0.46, "DD-r²SCAN": 0.4, "HISS": 0.57}, "doubts_on_the_cross_section": "A value over 7.5e-14 cm² passes what s-wave scattering allows at 300 K, so it only shows that the capture is very fast.", "direct_multiphonon_cross_section_at_300_K_cm²": {"HSE06": 2.7e-13, "DD-r²SCAN": 1.2e-13}, "its_range_among_the_hybrids_in_decades": 0.4, "in_HSE06": {"coupling_eV_per_u½Å": 0.023, "coupling_taken_at": "N_Si–Zn_Si(0)", "Sommerfeld_factor_at_300_K": 6.9, "coefficient_at_300_K_cm³_per_s": 4.2e-06, "cross_section_cm²": {"150 K": 2.7e-13, "450 K": 2.3e-13}, "its_activation_energy_near_300_K_eV": -0.01}}, "agreement_between_methods": {"the_level_lies": {"in the gap's lower half": "HSE06, DD-r²SCAN and HISS"}, "the_lower_barrier_on_the_curves_is": {"the hole's": "HSE06, DD-r²SCAN and HISS"}, "the_electron's_capture_is": {"inverted": "HSE06, DD-r²SCAN and HISS"}, "the_hole's_capture_is": {"inverted": "HSE06, DD-r²SCAN and HISS"}, "range_of_λ_among_the_hybrids_as_percent_of_its_mean": 30}, "atoms_in_HSE06": {"orbital_that_takes_the_carrier": "By Löwdin's projections at x = 0.5 and one k-point, which can make like atoms differ, it has 31% on Si6 (mostly p), 7% on Si5 (mostly p) and 6% on Si4 (mostly p), and 18% on the half of the atoms that is furthest from the defect.", "bonds_and_near_distances_that_change_most_Å_from_0_to_-1": ["N1–Zn1 2.398 → 2.856", "Si6–Zn1 2.558 → 2.358", "Si5–Zn1 2.411 → 2.358", "Si4–Zn1 2.410 → 2.357", "Si3–N1 1.897 → 1.858", "Si1–N1 1.894 → 1.858"], "columns": "atom | place at x = 0, in Å from the defect's middle | move to x = 1, in Å | moments at x = 0 and 1, in μB", "nearest_atoms": ["N1 | -0.68 0.68 -0.72 | -0.07 0.07 -0.07 | 0.00 0.00", "Zn1 | 0.68 -0.68 0.72 | 0.22 -0.22 0.14 | 0.13 0.00", "Si1 | 0.58 1.69 -1.72 | -0.02 0.00 -0.01 | 0.00 0.00", "Si2 | -1.69 -0.58 -1.72 | 0.00 0.02 -0.01 | 0.00 0.00", "Si3 | -1.68 1.69 0.54 | 0.00 0.00 -0.02 | 0.00 0.00", "Si4 | -0.51 -2.25 2.11 | -0.02 0.02 0.07 | 0.06 0.00", "Si5 | 2.25 0.51 2.11 | -0.02 0.03 0.07 | 0.06 0.00", "Si6 | 2.25 -2.25 -0.55 | -0.03 0.03 -0.03 | 0.26 0.00"]}, "curves_in_HSE06": {"columns": "x | Q in u½Å | the cell's energy in eV above its own minimum, of N_Si–Zn_Si(0) | of N_Si–Zn_Si(-1). Brackets mark a point that the curve leaves out, as one charge's electrons are changing their state there or before it, and a dash one that wasn't obtained.", "points": ["-1.79 | -5.48 | 2.710 | 3.604", "-1.53 | -4.68 | 1.501 | 2.305", "-1.21 | -3.71 | 0.691 | 1.376", "-0.87 | -2.66 | 0.263 | 0.813", "0.00 | 0.00 | 0.000 | 0.197", "0.25 | 0.76 | 0.011 | 0.112", "0.50 | 1.53 | 0.039 | 0.051", "0.75 | 2.29 | 0.081 | 0.013", "1.00 | 3.06 | (0.119) | 0.000", "1.83 | 5.59 | (0.276) | 0.161", "2.58 | 7.88 | – | 0.612", "3.36 | 10.28 | – | 1.382", "4.23 | 12.94 | – | 2.519"]}, "host_crystal": {"primitive_cell_Å": ["0.0000 2.7221 -2.7221", "-2.7221 -2.7221 0.0000", "0.0000 2.7221 2.7221"], "supercell_matrix": [[-3, -6, -3], [-3, 0, 3], [-3, 0, -3]], "nearest_image_Å": 16.3, "means_over_directions_in_HSE06": {"optical_permittivity": 11.22, "static_permittivity": 11.2}, "masses_of_one_band_and_valley_in_HSE06": {"electron": {"density_of_states": 0.32, "harmonic_mean": 0.26}, "hole": {"density_of_states": 0.57, "harmonic_mean": 0.22}}}, "notes_on_the_results": {"notes_with_values_in_HSE06_unless_they_name_another_method": ["In HSE06 and DD-r²SCAN the bound on the electron's barrier holds only on this straight line. Two parabolas with the mean relaxation energy would cross at under half that height, so a bent path may be far lower.", "In HISS an atom ended over 0.25 Å from its start, so the values are for another structure than HSE06's.", "In r²SCAN a carrier spread over the cell on relaxing, so there are no values."]}, "run_times": ["HSE06 relaxation and search for lower electronic states in our DFT code, 3 runs (216 atoms): 44 to 120 s each on one H100.", "HSE06 in our DFT code: both charges' relaxations, the points of both curves, and the searches for lower electronic states (216 atoms): 492 s on one H100.", "HSE06 relaxation of the perfect supercell, and band edges in the primitive cell, in our DFT code (216 atoms): 28 s on one H200.", "HSE06 electron–phonon couplings with the band edges in our DFT code (216 atoms): 568 s on one H100.", "DD-r²SCAN in our DFT code: both charges' relaxations, the points of both curves, and the searches for lower electronic states (216 atoms): 723 s on one H100.", "DD-r²SCAN relaxation of the perfect supercell, and band edges in the primitive cell, in our DFT code (216 atoms): 21 s on one H200.", "HISS in our DFT code: both charges' relaxations, the points of both curves, and the searches for lower electronic states (216 atoms): 520 s on one H100.", "HISS relaxation of the perfect supercell, and band edges in the primitive cell, in our DFT code (216 atoms): 29 s on one H200.", "r²SCAN in our DFT code: both charges' relaxations, the points of both curves, and the searches for lower electronic states (216 atoms): 4,393 s on 32 vCPUs (AMD EPYC 9755).", "r²SCAN relaxation of the perfect supercell, and band edges in the primitive cell, in our DFT code (216 atoms): 48 s on 32 vCPUs (AMD EPYC)."]}